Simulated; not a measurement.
{"formula": "Bi2Ti2O7", "space_group": "Fd-3m", "property": "effective masses", "method": {"name": "r²SCAN without spin–orbit coupling or phonons, as the bare bands' conductivity masses, averaged over each edge's carriers at 300 K", "program": "The DFT code and BoltzTraP2 26.3.1"}, "notes": ["The distance to the next band is the least at one k-point, among the states within 0.1 eV of the edge.", "Spin–orbit coupling on its heavy atoms can change the masses markedly.", "The remaining notes are on the crystal's structure and ground state.", "With spin–orbit coupling a gap in r²SCAN is usually too narrow, so it needn't be nearer the real one than the gap without."], "caution": "Some of these results are doubtful; see the notes after them.", "values": {"electron_mass_mₑ": 1.9, "electron_density_of_states_mass_mₑ": 5.3, "effective_density_of_conduction_states_at_300_K_per_cm3": 3e+20, "conduction_bottom_at": "X", "distance_to_the_next_conduction_band_eV": 0.0, "hole_mass_mₑ": 4.0, "hole_density_of_states_mass_mₑ": 20, "effective_density_of_valence_states_at_300_K_per_cm3": 2.3e+21, "valence_top_at": "X", "distance_to_the_next_valence_band_eV": 0.0}, "structure": {"origin_choice": 2, "cell": {"a": 10.322}, "sites": [["Bi", "16c", 0, 0, 0], ["Ti", "16d", 0.5, 0.5, 0.5], ["O", "8a", 0.125, 0.125, 0.125], ["O", "48f", 0.4264, 0.125, 0.125]], "relaxed_in": "r²SCAN", "starting_structure": "a calculated one from the Materials Project"}, "ground_state": {"method": "r²SCAN", "program": "dft", "energy_above_hull_meV_per_atom": 56, "magnetic_order": "none"}, "notes_on_the_results": {"notes": ["Two bands meet at the conduction bottom.", "Two bands meet at the valence top.", "With spin–orbit coupling the conduction bottom is at L, so the electrons' masses may differ from these.", "With spin–orbit coupling the valence top is at L, so the holes' masses may differ from these.", "The remaining notes are on the crystal's structure and ground state.", "Another structure of this formula, one from the Materials Project in space group Pna2_1, lies 38 meV per atom below the crystal.", "Without spin–orbit coupling, a wide gap in r²SCAN of an oxide of Bi is typically within about 10% of the measured edge of absorption."], "on_the_method": {"known_error": "We have no test on bands as narrow as its holes', whose masses depend strongly on the functional, and whose real carriers often hop as small polarons."}}, "run_times": {"this_property": ["r²SCAN single point with band energies (22 atoms, 4×4×4 k-mesh, bands at 16 k-points): 15 s on 4 vCPUs (AMD EPYC).", "r²SCAN single point with band energies, 4 runs (22 atoms, 4×4×4 k-mesh): from 12 s (bands at 84 k-points) to 23 s (bands at 320 k-points) on 16 vCPUs (AMD EPYC), summing to 75 s.", "BoltzTraP2, band interpolation and Boltzmann transport (22 atoms, 14 bands, 308 irreducible k-points): 9 s on 4 vCPUs (AMD EPYC).", "Together these used 22 vCPU-minutes."]}}